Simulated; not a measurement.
{"material": "amorphous Ga₀.₆Si₀.₄O₁.₀₃N₀.₄₄ on GaN", "family": "amorphous insulators on GaN and silicon carbide", "design": {"channel": "GaN", "host": "Ga", "guest": "Si", "share": 0.4, "nitrogen": 0.3}, "what": "one periodic stack of amorphous Ga₀.₆Si₀.₄O₁.₀₃N₀.₄₄ and GaN(0001), with two interfaces", "formula": "Ga153H18N147O62Si22", "method": "Quenched from the melt with the learned potential PET-MAD, and partly relaxed in r²SCAN with the channel's inner planes held. The barriers use this stack's line-up, HSE06 edges for the channel, and dielectric-dependent PBE0 edges for the vibrating glass. The channel is two mirrored halves, whose backs are capped with hydrogen and face each other across a gap.", "check_against_measurements": {"summary": "Barriers for holes were compared with 18 photoemission values from three groups, mostly of simple oxides on GaN. A change of insulator within one group's values was 0.63 eV off, against 1.03 eV for predicting no change, but among the metal oxides alone it was hardly better than predicting no change. Barriers for electrons failed the same check (1.6 eV off, no better than no change), and oxynitrides, the interface's own dipole and the other properties are unchecked.", "properties": {"barrier for holes": {"bar": "missed, with an error in a change of 0.63 eV, where 0.5 was allowed and predicting no change gives 1.03", "least_change_taken_as_resolved": "0.65 eV"}}, "failed": {"barrier for electrons": "an error in a change of 1.63 eV, against a bar of 0.50 and 1.60 for predicting no change"}}, "known_limit": "Against 12 measured cases on GaN and SiC, ten of this method's conduction edges were within about 0.8 eV, as often high as low. MgO's was about 3 eV too low, and that of an oxide of Al and Ti 1.5 eV too high. So a change in the barrier for electrons between insulators was no better than predicting none.", "caveats": ["By our own rule, a cell is partly crystallised if its cations' strongest Bragg peak is over half a perfect crystal's. Glassy ones have 0.15 to 0.4 of it, and some lie between.", "The hybrid's gaps of these glasses can miss those of real films by about 2 eV either way. Silica's is 9.9 eV against a measured 8.9 (Afanas'ev and Stesmans, 2000), and MgO's barriers on GaN are 2.3 eV for holes and 0.1 for electrons, against a measured 1.2 and 2.8 (Supardan and colleagues, 2019)."], "against_photoemission": "This very pair wasn't compared. In the check's Ga₂O₃ on GaN, the insulator's conduction edge over the channel's valence edge is 0.38 eV below one group's measured value, and the barrier for holes is within 0.1 eV of one group's measured value. Nitrogen moves the valence edge, and this design may miss by another amount.", "quench_ps": 13.8, "partly_crystallised": false, "strongest_bragg_peak_of_the_cations": 0.177, "barriers_ev": {"electrons": 1.193, "holes": 0.48}, "r2scan_gap_at_one_k_point_ev": 1.111, "largest_force_left_ev_angstrom": 0.165, "structure_from_learned_potential": {"lattice_angstrom": [[9.567, 5.524, 0.0], [-9.567, 5.524, 0.0], [0.0, 0.0, 48.967]], "sites_fractional": [["Ga", 0.9995, 0.501, 0.571], ["Ga", 0.1663, 0.827, 0.5735], ["Ga", 0.9971, 0.0061, 0.572], ["Ga", 0.1693, 0.3409, 0.5738], ["Ga", 0.3302, 0.6703, 0.5716], ["Ga", 0.3249, 0.1582, 0.5751], ["Ga", 0.496, 0.4966, 0.5698], ["Ga", 0.6652, 0.8382, 0.5741], ["Ga", 0.4989, 0.0093, 0.5746], ["Ga", 0.6625, 0.3329, 0.5737], ["Ga", 0.8306, 0.6643, 0.5682], ["Ga", 0.8322, 0.1746, 0.5705], ["N", 0.1655, 0.6663, 0.558], ["N", 0.3267, 0.9972, 0.5602], ["N", 0.1666, 0.1695, 0.5607], ["N", 0.3351, 0.5066, 0.5589], ["N", 0.5002, 0.8399, 0.5615], ["N", 0.491, 0.3248, 0.5603], ["N", 0.6659, 0.671, 0.5603], ["N", 0.8296, 0.0019, 0.56], ["N", 0.6645, 0.1705, 0.5589], ["N", 0.8299, 0.5005, 0.5581], ["N", 0.999, 0.8355, 0.5621], ["N", 0.003, 0.3342, 0.5587], ["Ga", 0.1666, 0.6666, 0.5191], ["Ga", 0.333, 0.0002, 0.5204], ["Ga", 0.1682, 0.1682, 0.5204], ["Ga", 0.3325, 0.5006, 0.5194], ["Ga", 0.5001, 0.835, 0.5206], ["Ga", 0.4988, 0.3305, 0.5201], ["Ga", 0.6661, 0.6678, 0.5194], ["Ga", 0.8326, 0.0003, 0.5198], ["Ga", 0.6658, 0.167, 0.5197], ["Ga", 0.8327, 0.4987, 0.5189], ["Ga", 0.0016, 0.8345, 0.5199], ["Ga", 0.0011, 0.3334, 0.5195], ["N", 0.0, 0.5, 0.5069], ["N", 0.1667, 0.8333, 0.5069], ["N", 0.0, 0.0, 0.5069], ["N", 0.1667, 0.3333, 0.5069], ["N", 0.3333, 0.6667, 0.5069], ["N", 0.3333, 0.1667, 0.5069], ["N", 0.5, 0.5, 0.5069], ["N", 0.6667, 0.8333, 0.5069], ["N", 0.5, 0.0, 0.5069], ["N", 0.6667, 0.3333, 0.5069], ["N", 0.8333, 0.6667, 0.5069], ["N", 0.8333, 0.1667, 0.5069], ["Ga", 0.0, 0.5, 0.4669], ["Ga", 0.1667, 0.8333, 0.4669], ["Ga", 0.0, 0.0, 0.4669], ["Ga", 0.1667, 0.3333, 0.4669], ["Ga", 0.3333, 0.6667, 0.4669], ["Ga", 0.3333, 0.1667, 0.4669], ["Ga", 0.5, 0.5, 0.4669], ["Ga", 0.6667, 0.8333, 0.4669], ["Ga", 0.5, 0.0, 0.4669], ["Ga", 0.6667, 0.3333, 0.4669], ["Ga", 0.8333, 0.6667, 0.4669], ["Ga", 0.8333, 0.1667, 0.4669], ["N", 0.1667, 0.6667, 0.4538], ["N", 0.3333, 1.0, 0.4538], ["N", 0.1667, 0.1667, 0.4538], ["N", 0.3333, 0.5, 0.4538], ["N", 0.5, 0.8333, 0.4538], ["N", 0.5, 0.3333, 0.4538], ["N", 0.6667, 0.6667, 0.4538], ["N", 0.8333, 1.0, 0.4538], ["N", 0.6667, 0.1667, 0.4538], ["N", 0.8333, 0.5, 0.4538], ["N", 0.0, 0.8333, 0.4538], ["N", 1.0, 0.3333, 0.4538], ["Ga", 0.1667, 0.6667, 0.4139], ["Ga", 0.3333, 1.0, 0.4139], ["Ga", 0.1667, 0.1667, 0.4139], ["Ga", 0.3333, 0.5, 0.4139], ["Ga", 0.5, 0.8333, 0.4139], ["Ga", 0.5, 0.3333, 0.4139], ["Ga", 0.6667, 0.6667, 0.4139], ["Ga", 0.8333, 1.0, 0.4139], ["Ga", 0.6667, 0.1667, 0.4139], ["Ga", 0.8333, 0.5, 0.4139], ["Ga", 0.0, 0.8333, 0.4139], ["Ga", 1.0, 0.3333, 0.4139], ["N", 0.0, 0.5, 0.4008], ["N", 0.1667, 0.8333, 0.4008], ["N", 0.0, 0.0, 0.4008], ["N", 0.1667, 0.3333, 0.4008], ["N", 0.3333, 0.6667, 0.4008], ["N", 0.3333, 0.1667, 0.4008], ["N", 0.5, 0.5, 0.4008], ["N", 0.6667, 0.8333, 0.4008], ["N", 0.5, 0.0, 0.4008], ["N", 0.6667, 0.3333, 0.4008], ["N", 0.8333, 0.6667, 0.4008], ["N", 0.8333, 0.1667, 0.4008], ["Ga", 0.0, 0.5, 0.3608], ["Ga", 0.1667, 0.8333, 0.3608], ["Ga", 0.0, 0.0, 0.3608], ["Ga", 0.1667, 0.3333, 0.3608], ["Ga", 0.3333, 0.6667, 0.3608], ["Ga", 0.3333, 0.1667, 0.3608], ["Ga", 0.5, 0.5, 0.3608], ["Ga", 0.6667, 0.8333, 0.3608], ["Ga", 0.5, 0.0, 0.3608], ["Ga", 0.6667, 0.3333, 0.3608], ["Ga", 0.8333, 0.6667, 0.3608], ["Ga", 0.8333, 0.1667, 0.3608], ["N", 0.1667, 0.6667, 0.3478], ["N", 0.3333, 1.0, 0.3478], ["N", 0.1667, 0.1667, 0.3478], ["N", 0.3333, 0.5, 0.3478], ["N", 0.5, 0.8333, 0.3478], ["N", 0.5, 0.3333, 0.3478], ["N", 0.6667, 0.6667, 0.3478], ["N", 0.8333, 1.0, 0.3478], ["N", 0.6667, 0.1667, 0.3478], ["N", 0.8333, 0.5, 0.3478], ["N", 0.0, 0.8333, 0.3478], ["N", 1.0, 0.3333, 0.3478], ["H", 0.3333, 1.0, 0.3269], ["H", 0.1667, 0.1667, 0.3269], ["H", 0.3333, 0.5, 0.3269], ["H", 0.5, 0.8333, 0.3269], ["H", 0.6667, 0.6667, 0.3269], ["H", 0.6667, 0.1667, 0.3269], ["H", 0.8333, 0.5, 0.3269], ["H", 0.0, 0.8333, 0.3269], ["H", 1.0, 0.3333, 0.3269], ["Ga", 0.9974, 0.5019, 0.9983], ["Ga", 0.1743, 0.8292, 0.9978], ["Ga", 0.0028, 0.999, 0.0003], ["Ga", 0.1627, 0.3345, 0.9973], ["Ga", 0.3377, 0.6605, 0.0015], ["Ga", 0.3278, 0.1636, 0.001], ["Ga", 0.495, 0.4942, 0.0], ["Ga", 0.6663, 0.8341, 0.0004], ["Ga", 0.4999, 0.0002, 0.0039], ["Ga", 0.6616, 0.3313, 0.0005], ["Ga", 0.8289, 0.6648, 0.9982], ["Ga", 0.8356, 0.1713, 0.0026], ["N", 0.1676, 0.6618, 0.0121], ["N", 0.3305, 0.9966, 0.0141], ["N", 0.1611, 0.1687, 0.0133], ["N", 0.3305, 0.4918, 0.0135], ["N", 0.5016, 0.8324, 0.0144], ["N", 0.4972, 0.3313, 0.0138], ["N", 0.6632, 0.6642, 0.0123], ["N", 0.8347, 0.0015, 0.0125], ["N", 0.668, 0.1688, 0.0142], ["N", 0.831, 0.5004, 0.0123], ["N", 0.0017, 0.8282, 0.0111], ["N", 0.9991, 0.338, 0.0133], ["Ga", 0.1664, 0.6661, 0.0525], ["Ga", 0.3319, 0.9993, 0.0535], ["Ga", 0.166, 0.1679, 0.0528], ["Ga", 0.3326, 0.4979, 0.0531], ["Ga", 0.5004, 0.8327, 0.0538], ["Ga", 0.4996, 0.3332, 0.0533], ["Ga", 0.6663, 0.6658, 0.0527], ["Ga", 0.8338, 0.0001, 0.0531], ["Ga", 0.6672, 0.1677, 0.0539], ["Ga", 0.8336, 0.5003, 0.0525], ["Ga", 0.0005, 0.8322, 0.0521], ["Ga", 0.0013, 0.335, 0.053], ["N", 0.0, 0.5, 0.0661], ["N", 0.1667, 0.8333, 0.0661], ["N", 0.0, 0.0, 0.0661], ["N", 0.1667, 0.3333, 0.0661], ["N", 0.3333, 0.6667, 0.0661], ["N", 0.3333, 0.1667, 0.0661], ["N", 0.5, 0.5, 0.0661], ["N", 0.6667, 0.8333, 0.0661], ["N", 0.5, 0.0, 0.0661], ["N", 0.6667, 0.3333, 0.0661], ["N", 0.8333, 0.6667, 0.0661], ["N", 0.8333, 0.1667, 0.0661], ["Ga", 0.0, 0.5, 0.1061], ["Ga", 0.1667, 0.8333, 0.1061], ["Ga", 0.0, 0.0, 0.1061], ["Ga", 0.1667, 0.3333, 0.1061], ["Ga", 0.3333, 0.6667, 0.1061], ["Ga", 0.3333, 0.1667, 0.1061], ["Ga", 0.5, 0.5, 0.1061], ["Ga", 0.6667, 0.8333, 0.1061], ["Ga", 0.5, 0.0, 0.1061], ["Ga", 0.6667, 0.3333, 0.1061], ["Ga", 0.8333, 0.6667, 0.1061], ["Ga", 0.8333, 0.1667, 0.1061], ["N", 0.1667, 0.6667, 0.1192], ["N", 0.3333, 1.0, 0.1192], ["N", 0.1667, 0.1667, 0.1192], ["N", 0.3333, 0.5, 0.1192], ["N", 0.5, 0.8333, 0.1192], ["N", 0.5, 0.3333, 0.1192], ["N", 0.6667, 0.6667, 0.1192], ["N", 0.8333, 1.0, 0.1192], ["N", 0.6667, 0.1667, 0.1192], ["N", 0.8333, 0.5, 0.1192], ["N", 0.0, 0.8333, 0.1192], ["N", 1.0, 0.3333, 0.1192], ["Ga", 0.1667, 0.6667, 0.1591], ["Ga", 0.3333, 1.0, 0.1591], ["Ga", 0.1667, 0.1667, 0.1591], ["Ga", 0.3333, 0.5, 0.1591], ["Ga", 0.5, 0.8333, 0.1591], ["Ga", 0.5, 0.3333, 0.1591], ["Ga", 0.6667, 0.6667, 0.1591], ["Ga", 0.8333, 1.0, 0.1591], ["Ga", 0.6667, 0.1667, 0.1591], ["Ga", 0.8333, 0.5, 0.1591], ["Ga", 0.0, 0.8333, 0.1591], ["Ga", 1.0, 0.3333, 0.1591], ["N", 0.0, 0.5, 0.1722], ["N", 0.1667, 0.8333, 0.1722], ["N", 0.0, 0.0, 0.1722], ["N", 0.1667, 0.3333, 0.1722], ["N", 0.3333, 0.6667, 0.1722], ["N", 0.3333, 0.1667, 0.1722], ["N", 0.5, 0.5, 0.1722], ["N", 0.6667, 0.8333, 0.1722], ["N", 0.5, 0.0, 0.1722], ["N", 0.6667, 0.3333, 0.1722], ["N", 0.8333, 0.6667, 0.1722], ["N", 0.8333, 0.1667, 0.1722], ["Ga", 0.0, 0.5, 0.2122], ["Ga", 0.1667, 0.8333, 0.2122], ["Ga", 0.0, 0.0, 0.2122], ["Ga", 0.1667, 0.3333, 0.2122], ["Ga", 0.3333, 0.6667, 0.2122], ["Ga", 0.3333, 0.1667, 0.2122], ["Ga", 0.5, 0.5, 0.2122], ["Ga", 0.6667, 0.8333, 0.2122], ["Ga", 0.5, 0.0, 0.2122], ["Ga", 0.6667, 0.3333, 0.2122], ["Ga", 0.8333, 0.6667, 0.2122], ["Ga", 0.8333, 0.1667, 0.2122], ["N", 0.1667, 0.6667, 0.2252], ["N", 0.3333, 1.0, 0.2252], ["N", 0.1667, 0.1667, 0.2252], ["N", 0.3333, 0.5, 0.2252], ["N", 0.5, 0.8333, 0.2252], ["N", 0.5, 0.3333, 0.2252], ["N", 0.6667, 0.6667, 0.2252], ["N", 0.8333, 1.0, 0.2252], ["N", 0.6667, 0.1667, 0.2252], ["N", 0.8333, 0.5, 0.2252], ["N", 0.0, 0.8333, 0.2252], ["N", 1.0, 0.3333, 0.2252], ["H", 0.3333, 1.0, 0.2461], ["H", 0.1667, 0.1667, 0.2461], ["H", 0.3333, 0.5, 0.2461], ["H", 0.5, 0.8333, 0.2461], ["H", 0.6667, 0.6667, 0.2461], ["H", 0.6667, 0.1667, 0.2461], ["H", 0.8333, 0.5, 0.2461], ["H", 0.0, 0.8333, 0.2461], ["H", 1.0, 0.3333, 0.2461], ["O", 0.3959, 0.1348, 0.6696], ["Ga", 0.9153, 0.5622, 0.8832], ["Si", 0.237, 0.3654, 0.8764], ["Ga", 0.4733, 0.5238, 0.6872], ["N", 0.6926, 0.9269, 0.8067], ["O", 0.0671, 0.7132, 0.9014], ["N", 0.8416, 0.2037, 0.8526], ["O", 0.4753, 0.2621, 0.9115], ["Ga", 0.7481, 0.8071, 0.7912], ["Ga", 0.3374, 0.517, 0.6268], ["O", 0.9952, 0.4966, 0.6069], ["N", 0.9706, 0.4978, 0.9563], ["N", 0.8898, 0.4746, 0.847], ["O", 0.7747, 0.7983, 0.6659], ["Si", 0.6149, 0.2747, 0.8996], ["Ga", 0.1437, 0.239, 0.6895], ["N", 0.4123, 0.1242, 0.7825], ["O", 0.9014, 0.3738, 0.6583], ["N", 0.1367, 0.371, 0.9606], ["Si", 0.4676, 0.2522, 0.808], ["N", 0.9908, 0.2376, 0.7047], ["O", 0.4942, 0.4837, 0.9603], ["O", 0.8544, 0.0723, 0.6611], ["O", 0.5819, 0.1216, 0.7408], ["Si", 0.4228, 0.217, 0.7007], ["O", 0.1953, 0.6519, 0.7783], ["Ga", 0.4671, 0.3017, 0.9479], ["N", 0.7439, 0.4512, 0.9046], ["O", 0.5283, 0.9967, 0.9666], ["Ga", 0.6359, 0.6581, 0.9458], ["N", 0.3431, 0.1249, 0.8306], ["N", 0.8131, 0.0167, 0.9119], ["Ga", 0.8132, 0.5941, 0.8356], ["O", 0.9645, 0.3338, 0.915], ["Si", 0.8284, 0.1049, 0.6918], ["O", 0.0781, 0.4188, 0.7495], ["Ga", 0.7275, 0.288, 0.8431], ["N", 0.5998, 0.6335, 0.713], ["O", 0.0553, 0.7445, 0.7492], ["O", 0.7053, 0.8343, 0.9628], ["N", 0.1106, 0.9288, 0.8593], ["Si", 0.6227, 0.5722, 0.7426], ["O", 0.1543, 0.6045, 0.6515], ["N", 0.3136, 0.1617, 0.9637], ["O", 0.3121, 0.9048, 0.8854], ["N", 0.6873, 0.3751, 0.6107], ["Ga", 0.6333, 0.7261, 0.6404], ["Si", 0.156, 0.4881, 0.778], ["O", 0.6784, 0.1803, 0.9125], ["O", 0.9914, 0.0413, 0.6102], ["O", 0.6198, 0.5126, 0.8492], ["Ga", 0.6554, 0.8615, 0.8958], ["O", 0.2713, 0.3796, 0.9083], ["O", 0.8113, 0.9292, 0.8622], ["O", 0.5909, 0.3019, 0.7059], ["N", 0.4199, 0.9239, 0.8238], ["Ga", 0.3896, 0.0283, 0.6371], ["Si", 0.9191, 0.7634, 0.7436], ["Ga", 0.4608, 0.9925, 0.8601], ["O", 0.71, 0.1529, 0.6924], ["O", 0.3351, 0.8973, 0.753], ["O", 0.6884, 0.8652, 0.6132], ["N", 0.4559, 0.6105, 0.6556], ["Ga", 0.2757, 0.496, 0.9359], ["Si", 0.0102, 0.5279, 0.6697], ["O", 0.5106, 0.8805, 0.9188], ["Si", 0.3388, 0.9975, 0.8086], ["Ga", 0.0155, 0.9012, 0.7975], ["Ga", 0.8294, 0.0441, 0.6258], ["Ga", 0.5228, 0.8234, 0.8272], ["Ga", 0.7571, 0.8076, 0.7035], ["O", 0.3514, 0.8613, 0.6498], ["O", 0.211, 0.3633, 0.6099], ["N", 0.1613, 0.1854, 0.6546], ["Ga", 0.8417, 0.3589, 0.6236], ["O", 0.8445, 0.2028, 0.9625], ["O", 0.4867, 0.4231, 0.7523], ["N", 0.8584, 0.7597, 0.8176], ["N", 0.35, 0.3257, 0.6944], ["O", 0.0589, 0.5099, 0.7004], ["N", 0.5222, 0.8523, 0.867], ["Ga", 0.9155, 0.8503, 0.8549], ["O", 0.3915, 0.6698, 0.9656], ["O", 0.075, 0.0611, 0.8185], ["O", 0.1827, 0.7995, 0.6096], ["N", 0.4476, 0.3974, 0.8069], ["O", 0.63, 0.3013, 0.8147], ["N", 0.8511, 0.6812, 0.872], ["Ga", 0.1892, 0.9969, 0.9479], ["Ga", 0.1163, 0.6651, 0.9369], ["Ga", 0.6776, 0.5851, 0.8885], ["O", 0.5929, 0.6472, 0.7713], ["O", 0.0089, 0.9857, 0.962], ["O", 0.1311, 0.4182, 0.8664], ["Ga", 0.0083, 0.3892, 0.8397], ["O", 0.3271, 0.6692, 0.6104], ["O", 0.3042, 0.4907, 0.7753], ["Si", 0.6807, 0.23, 0.7173], ["O", 0.1804, 0.8757, 0.7947], ["Si", 0.1898, 0.7848, 0.7673], ["N", 0.9071, 0.8721, 0.7664], ["O", 0.8327, 0.3394, 0.7293], ["Ga", 0.355, 0.2706, 0.654], ["O", 0.5786, 0.1998, 0.8685], ["O", 0.2685, 0.1038, 0.6157], ["O", 0.5067, 0.494, 0.6072], ["O", 0.7916, 0.6353, 0.9591], ["O", 0.9348, 0.6196, 0.6701], ["O", 0.5061, 0.0749, 0.6088], ["O", 0.5396, 0.4061, 0.6525], ["O", 0.78, 0.6025, 0.7469], ["N", 0.644, 0.3147, 0.9612], ["Si", 0.2455, 0.7325, 0.6308], ["Si", 0.1838, 0.09, 0.8442], ["Si", 0.153, 0.8828, 0.8894], ["N", 0.2114, 0.8332, 0.9585], ["Ga", 0.8513, 0.1788, 0.8944], ["O", 0.4906, 0.6413, 0.8201], ["Ga", 0.9023, 0.7449, 0.6554], ["O", 0.8242, 0.1862, 0.6083], ["O", 0.0685, 0.4073, 0.8045], ["O", 0.3818, 0.4646, 0.8604], ["Ga", 0.6583, 0.1556, 0.95], ["Si", 0.9919, 0.3777, 0.7213], ["O", 0.7488, 0.6405, 0.6271], ["N", 0.2535, 0.6388, 0.9196], ["Si", 0.4829, 0.5072, 0.835], ["O", 0.3498, 0.1104, 0.7259], ["Ga", 0.3974, 0.8246, 0.9488], ["Ga", 0.8627, 0.9731, 0.9432], ["Si", 0.4465, 0.4897, 0.7792], ["Si", 0.4236, 0.0687, 0.7509], ["Si", 0.9846, 0.347, 0.9478], ["Ga", 0.8025, 0.0353, 0.8349], ["O", 0.1858, 0.209, 0.8638], ["O", 0.0569, 0.9013, 0.6444], ["O", 0.765, 0.9691, 0.7109], ["O", 0.1407, 0.9759, 0.9127], ["Ga", 0.3727, 0.7643, 0.8937], ["N", 0.6118, 0.6777, 0.909], ["Si", 0.627, 0.472, 0.6243], ["Ga", 0.7921, 0.4778, 0.9447], ["Si", 0.1127, 0.0536, 0.6322], ["O", 0.9203, 0.8114, 0.7125]]}, "structure_after_r2scan": {"lattice_angstrom": [[9.567, 5.524, 0.0], [-9.567, 5.524, 0.0], [0.0, 0.0, 48.967]], "sites_fractional": [["Ga", 0.9993, 0.4987, 0.5718], ["Ga", 0.1639, 0.8273, 0.5735], ["Ga", 0.9997, 0.006, 0.5718], ["Ga", 0.1691, 0.3419, 0.5733], ["Ga", 0.3321, 0.6714, 0.5723], ["Ga", 0.3246, 0.1584, 0.5747], ["Ga", 0.5008, 0.5011, 0.5715], ["Ga", 0.6646, 0.8333, 0.5735], ["Ga", 0.4998, 0.0076, 0.5749], ["Ga", 0.6664, 0.3318, 0.5731], ["Ga", 0.8331, 0.6644, 0.5747], ["Ga", 0.8325, 0.1703, 0.5709], ["N", 0.166, 0.6655, 0.5587], ["N", 0.328, 0.9967, 0.5604], ["N", 0.1676, 0.171, 0.5604], ["N", 0.3391, 0.5087, 0.5595], ["N", 0.501, 0.8389, 0.5612], ["N", 0.4932, 0.3278, 0.5612], ["N", 0.6705, 0.6704, 0.5602], ["N", 0.8302, 0.9993, 0.5601], ["N", 0.6651, 0.1677, 0.5589], ["N", 0.8326, 0.5032, 0.5593], ["N", 0.998, 0.8345, 0.5621], ["N", 0.0014, 0.3316, 0.5585], ["Ga", 0.1666, 0.6664, 0.5195], ["Ga", 0.3329, 0.9997, 0.5205], ["Ga", 0.1679, 0.1682, 0.5203], ["Ga", 0.3339, 0.5014, 0.5198], ["Ga", 0.5002, 0.8347, 0.5206], ["Ga", 0.4988, 0.3317, 0.5206], ["Ga", 0.6682, 0.6678, 0.5201], ["Ga", 0.8325, 0.9998, 0.5199], ["Ga", 0.6659, 0.1667, 0.5197], ["Ga", 0.8333, 0.5007, 0.52], ["Ga", 0.9995, 0.8326, 0.5207], ["Ga", 0.0006, 0.3333, 0.5195], ["N", 0.0, 0.5, 0.5069], ["N", 0.1667, 0.8333, 0.5069], ["N", 0.0, 0.0, 0.5069], ["N", 0.1667, 0.3333, 0.5069], ["N", 0.3333, 0.6667, 0.5069], ["N", 0.3333, 0.1667, 0.5069], ["N", 0.5, 0.5, 0.5069], ["N", 0.6667, 0.8333, 0.5069], ["N", 0.5, 0.0, 0.5069], ["N", 0.6667, 0.3333, 0.5069], ["N", 0.8333, 0.6667, 0.5069], ["N", 0.8333, 0.1667, 0.5069], ["Ga", 0.0, 0.5, 0.4669], ["Ga", 0.1667, 0.8333, 0.4669], ["Ga", 0.0, 0.0, 0.4669], ["Ga", 0.1667, 0.3333, 0.4669], ["Ga", 0.3333, 0.6667, 0.4669], ["Ga", 0.3333, 0.1667, 0.4669], ["Ga", 0.5, 0.5, 0.4669], ["Ga", 0.6667, 0.8333, 0.4669], ["Ga", 0.5, 0.0, 0.4669], ["Ga", 0.6667, 0.3333, 0.4669], ["Ga", 0.8333, 0.6667, 0.4669], ["Ga", 0.8333, 0.1667, 0.4669], ["N", 0.1667, 0.6667, 0.4538], ["N", 0.3333, 1.0, 0.4538], ["N", 0.1667, 0.1667, 0.4538], ["N", 0.3333, 0.5, 0.4538], ["N", 0.5, 0.8333, 0.4538], ["N", 0.5, 0.3333, 0.4538], ["N", 0.6667, 0.6667, 0.4538], ["N", 0.8333, 1.0, 0.4538], ["N", 0.6667, 0.1667, 0.4538], ["N", 0.8333, 0.5, 0.4538], ["N", 0.0, 0.8333, 0.4538], ["N", 1.0, 0.3333, 0.4538], ["Ga", 0.1667, 0.6667, 0.4139], ["Ga", 0.3333, 1.0, 0.4139], ["Ga", 0.1667, 0.1667, 0.4139], ["Ga", 0.3333, 0.5, 0.4139], ["Ga", 0.5, 0.8333, 0.4139], ["Ga", 0.5, 0.3333, 0.4139], ["Ga", 0.6667, 0.6667, 0.4139], ["Ga", 0.8333, 1.0, 0.4139], ["Ga", 0.6667, 0.1667, 0.4139], ["Ga", 0.8333, 0.5, 0.4139], ["Ga", 0.0, 0.8333, 0.4139], ["Ga", 1.0, 0.3333, 0.4139], ["N", 0.0, 0.5, 0.4008], ["N", 0.1667, 0.8333, 0.4008], ["N", 0.0, 0.0, 0.4008], ["N", 0.1667, 0.3333, 0.4008], ["N", 0.3333, 0.6667, 0.4008], ["N", 0.3333, 0.1667, 0.4008], ["N", 0.5, 0.5, 0.4008], ["N", 0.6667, 0.8333, 0.4008], ["N", 0.5, 0.0, 0.4008], ["N", 0.6667, 0.3333, 0.4008], ["N", 0.8333, 0.6667, 0.4008], ["N", 0.8333, 0.1667, 0.4008], ["Ga", 0.0, 0.5, 0.3608], ["Ga", 0.1667, 0.8333, 0.3608], ["Ga", 0.0, 0.0, 0.3608], ["Ga", 0.1667, 0.3333, 0.3608], ["Ga", 0.3333, 0.6667, 0.3608], ["Ga", 0.3333, 0.1667, 0.3608], ["Ga", 0.5, 0.5, 0.3608], ["Ga", 0.6667, 0.8333, 0.3608], ["Ga", 0.5, 0.0, 0.3608], ["Ga", 0.6667, 0.3333, 0.3608], ["Ga", 0.8333, 0.6667, 0.3608], ["Ga", 0.8333, 0.1667, 0.3608], ["N", 0.1667, 0.6667, 0.3478], ["N", 0.3333, 1.0, 0.3478], ["N", 0.1667, 0.1667, 0.3478], ["N", 0.3333, 0.5, 0.3478], ["N", 0.5, 0.8333, 0.3478], ["N", 0.5, 0.3333, 0.3478], ["N", 0.6667, 0.6667, 0.3478], ["N", 0.8333, 1.0, 0.3478], ["N", 0.6667, 0.1667, 0.3478], ["N", 0.8333, 0.5, 0.3478], ["N", 0.0, 0.8333, 0.3478], ["N", 1.0, 0.3333, 0.3478], ["H", 0.3333, 1.0, 0.3269], ["H", 0.1667, 0.1667, 0.3269], ["H", 0.3333, 0.5, 0.3269], ["H", 0.5, 0.8333, 0.3269], ["H", 0.6667, 0.6667, 0.3269], ["H", 0.6667, 0.1667, 0.3269], ["H", 0.8333, 0.5, 0.3269], ["H", 0.0, 0.8333, 0.3269], ["H", 1.0, 0.3333, 0.3269], ["Ga", 0.9991, 0.5026, 0.9981], ["Ga", 0.1753, 0.8291, 0.9976], ["Ga", 0.004, 0.9986, 1.0], ["Ga", 0.1643, 0.3353, 0.9974], ["Ga", 0.3396, 0.6609, 0.0016], ["Ga", 0.3297, 0.1642, 0.0006], ["Ga", 0.4964, 0.4947, 0.9993], ["Ga", 0.6675, 0.8337, 0.9998], ["Ga", 0.5007, 0.9999, 0.0032], ["Ga", 0.6632, 0.331, 0.0], ["Ga", 0.83, 0.6643, 0.9981], ["Ga", 0.8371, 0.1716, 0.0023], ["N", 0.1692, 0.6619, 0.0122], ["N", 0.332, 0.9968, 0.0139], ["N", 0.1626, 0.1685, 0.0131], ["N", 0.3325, 0.492, 0.0135], ["N", 0.5036, 0.8333, 0.0144], ["N", 0.4991, 0.3321, 0.0135], ["N", 0.6645, 0.6642, 0.0122], ["N", 0.836, 0.0017, 0.0122], ["N", 0.669, 0.1683, 0.014], ["N", 0.8325, 0.5002, 0.0122], ["N", 0.0021, 0.8279, 0.0113], ["N", 0.0004, 0.3384, 0.0133], ["Ga", 0.1665, 0.6661, 0.0524], ["Ga", 0.3322, 0.9993, 0.0532], ["Ga", 0.166, 0.1679, 0.0526], ["Ga", 0.333, 0.4978, 0.0529], ["Ga", 0.5008, 0.8332, 0.0536], ["Ga", 0.4997, 0.3334, 0.053], ["Ga", 0.6662, 0.6657, 0.0524], ["Ga", 0.8339, 0.0001, 0.0528], ["Ga", 0.6672, 0.1676, 0.0536], ["Ga", 0.8337, 0.5003, 0.0523], ["Ga", 0.0005, 0.832, 0.052], ["Ga", 0.0014, 0.3352, 0.0528], ["N", 0.0, 0.5, 0.0661], ["N", 0.1667, 0.8333, 0.0661], ["N", 0.0, 0.0, 0.0661], ["N", 0.1667, 0.3333, 0.0661], ["N", 0.3333, 0.6667, 0.0661], ["N", 0.3333, 0.1667, 0.0661], ["N", 0.5, 0.5, 0.0661], ["N", 0.6667, 0.8333, 0.0661], ["N", 0.5, 0.0, 0.0661], ["N", 0.6667, 0.3333, 0.0661], ["N", 0.8333, 0.6667, 0.0661], ["N", 0.8333, 0.1667, 0.0661], ["Ga", 0.0, 0.5, 0.1061], ["Ga", 0.1667, 0.8333, 0.1061], ["Ga", 0.0, 0.0, 0.1061], ["Ga", 0.1667, 0.3333, 0.1061], ["Ga", 0.3333, 0.6667, 0.1061], ["Ga", 0.3333, 0.1667, 0.1061], ["Ga", 0.5, 0.5, 0.1061], ["Ga", 0.6667, 0.8333, 0.1061], ["Ga", 0.5, 0.0, 0.1061], ["Ga", 0.6667, 0.3333, 0.1061], ["Ga", 0.8333, 0.6667, 0.1061], ["Ga", 0.8333, 0.1667, 0.1061], ["N", 0.1667, 0.6667, 0.1192], ["N", 0.3333, 1.0, 0.1192], ["N", 0.1667, 0.1667, 0.1192], ["N", 0.3333, 0.5, 0.1192], ["N", 0.5, 0.8333, 0.1192], ["N", 0.5, 0.3333, 0.1192], ["N", 0.6667, 0.6667, 0.1192], ["N", 0.8333, 1.0, 0.1192], ["N", 0.6667, 0.1667, 0.1192], ["N", 0.8333, 0.5, 0.1192], ["N", 0.0, 0.8333, 0.1192], ["N", 1.0, 0.3333, 0.1192], ["Ga", 0.1667, 0.6667, 0.1591], ["Ga", 0.3333, 1.0, 0.1591], ["Ga", 0.1667, 0.1667, 0.1591], ["Ga", 0.3333, 0.5, 0.1591], ["Ga", 0.5, 0.8333, 0.1591], ["Ga", 0.5, 0.3333, 0.1591], ["Ga", 0.6667, 0.6667, 0.1591], ["Ga", 0.8333, 1.0, 0.1591], ["Ga", 0.6667, 0.1667, 0.1591], ["Ga", 0.8333, 0.5, 0.1591], ["Ga", 0.0, 0.8333, 0.1591], ["Ga", 1.0, 0.3333, 0.1591], ["N", 0.0, 0.5, 0.1722], ["N", 0.1667, 0.8333, 0.1722], ["N", 0.0, 0.0, 0.1722], ["N", 0.1667, 0.3333, 0.1722], ["N", 0.3333, 0.6667, 0.1722], ["N", 0.3333, 0.1667, 0.1722], ["N", 0.5, 0.5, 0.1722], ["N", 0.6667, 0.8333, 0.1722], ["N", 0.5, 0.0, 0.1722], ["N", 0.6667, 0.3333, 0.1722], ["N", 0.8333, 0.6667, 0.1722], ["N", 0.8333, 0.1667, 0.1722], ["Ga", 0.0, 0.5, 0.2122], ["Ga", 0.1667, 0.8333, 0.2122], ["Ga", 0.0, 0.0, 0.2122], ["Ga", 0.1667, 0.3333, 0.2122], ["Ga", 0.3333, 0.6667, 0.2122], ["Ga", 0.3333, 0.1667, 0.2122], ["Ga", 0.5, 0.5, 0.2122], ["Ga", 0.6667, 0.8333, 0.2122], ["Ga", 0.5, 0.0, 0.2122], ["Ga", 0.6667, 0.3333, 0.2122], ["Ga", 0.8333, 0.6667, 0.2122], ["Ga", 0.8333, 0.1667, 0.2122], ["N", 0.1667, 0.6667, 0.2252], ["N", 0.3333, 1.0, 0.2252], ["N", 0.1667, 0.1667, 0.2252], ["N", 0.3333, 0.5, 0.2252], ["N", 0.5, 0.8333, 0.2252], ["N", 0.5, 0.3333, 0.2252], ["N", 0.6667, 0.6667, 0.2252], ["N", 0.8333, 1.0, 0.2252], ["N", 0.6667, 0.1667, 0.2252], ["N", 0.8333, 0.5, 0.2252], ["N", 0.0, 0.8333, 0.2252], ["N", 1.0, 0.3333, 0.2252], ["H", 0.3333, 1.0, 0.2461], ["H", 0.1667, 0.1667, 0.2461], ["H", 0.3333, 0.5, 0.2461], ["H", 0.5, 0.8333, 0.2461], ["H", 0.6667, 0.6667, 0.2461], ["H", 0.6667, 0.1667, 0.2461], ["H", 0.8333, 0.5, 0.2461], ["H", 0.0, 0.8333, 0.2461], ["H", 1.0, 0.3333, 0.2461], ["O", 0.4125, 0.1603, 0.6669], ["Ga", 0.9224, 0.5614, 0.8821], ["Si", 0.2443, 0.3665, 0.8758], ["Ga", 0.4615, 0.531, 0.6922], ["N", 0.7026, 0.931, 0.8063], ["O", 0.0767, 0.7126, 0.9003], ["N", 0.8493, 0.2038, 0.8522], ["O", 0.4817, 0.2591, 0.9111], ["Ga", 0.7612, 0.8156, 0.7902], ["Ga", 0.2638, 0.5115, 0.6324], ["O", 0.9989, 0.4712, 0.6074], ["N", 0.9756, 0.4996, 0.9562], ["N", 0.8963, 0.4735, 0.8459], ["O", 0.7561, 0.7549, 0.6594], ["Si", 0.6218, 0.2748, 0.8987], ["Ga", 0.1538, 0.2385, 0.6879], ["N", 0.4238, 0.1289, 0.781], ["O", 0.9023, 0.3735, 0.6586], ["N", 0.1411, 0.3728, 0.9605], ["Si", 0.4756, 0.2566, 0.8066], ["N", 0.999, 0.2341, 0.7036], ["O", 0.4985, 0.4832, 0.9597], ["O", 0.8723, 0.0719, 0.6595], ["O", 0.5928, 0.1231, 0.7393], ["Si", 0.4352, 0.2239, 0.6986], ["O", 0.1972, 0.654, 0.7759], ["Ga", 0.4717, 0.3003, 0.9472], ["N", 0.7502, 0.4514, 0.904], ["O", 0.5313, 0.9956, 0.966], ["Ga", 0.642, 0.6586, 0.945], ["N", 0.3499, 0.1281, 0.8288], ["N", 0.8248, 0.021, 0.911], ["Ga", 0.8195, 0.5948, 0.8345], ["O", 0.9696, 0.3372, 0.9149], ["Si", 0.8381, 0.1009, 0.6901], ["O", 0.0875, 0.4177, 0.7482], ["Ga", 0.7346, 0.2878, 0.8421], ["N", 0.6059, 0.6451, 0.7132], ["O", 0.066, 0.756, 0.7469], ["O", 0.7115, 0.8339, 0.9626], ["N", 0.1216, 0.9307, 0.8587], ["Si", 0.633, 0.5834, 0.7425], ["O", 0.1628, 0.5955, 0.6499], ["N", 0.318, 0.1611, 0.9633], ["O", 0.323, 0.9071, 0.8852], ["N", 0.6829, 0.3484, 0.611], ["Ga", 0.5957, 0.6794, 0.6369], ["Si", 0.1648, 0.4923, 0.7766], ["O", 0.6853, 0.1806, 0.9118], ["O", 0.9965, 0.0424, 0.6099], ["O", 0.6268, 0.5177, 0.8483], ["Ga", 0.6694, 0.865, 0.8941], ["O", 0.2782, 0.3832, 0.9079], ["O", 0.8165, 0.9241, 0.8618], ["O", 0.6034, 0.304, 0.7043], ["N", 0.4271, 0.926, 0.8228], ["Ga", 0.3898, 0.043, 0.6373], ["Si", 0.9286, 0.7739, 0.7416], ["Ga", 0.469, 0.9937, 0.8591], ["O", 0.7194, 0.1488, 0.6911], ["O", 0.3454, 0.9019, 0.7516], ["O", 0.6792, 0.8411, 0.613], ["N", 0.4208, 0.555, 0.6553], ["Ga", 0.2812, 0.4968, 0.9357], ["Si", 0.0135, 0.5268, 0.6691], ["O", 0.5248, 0.8814, 0.9186], ["Si", 0.3488, 0.0017, 0.807], ["Ga", 0.0258, 0.9057, 0.7963], ["Ga", 0.8228, 0.0189, 0.6255], ["Ga", 0.5311, 0.8268, 0.826], ["Ga", 0.7652, 0.7986, 0.6977], ["O", 0.3184, 0.8669, 0.6511], ["O", 0.2188, 0.3744, 0.6087], ["N", 0.1915, 0.2168, 0.652], ["Ga", 0.8403, 0.3366, 0.6236], ["O", 0.8488, 0.2061, 0.9626], ["O", 0.4983, 0.4329, 0.7518], ["N", 0.8696, 0.763, 0.8163], ["N", 0.361, 0.3323, 0.6951], ["O", 0.0672, 0.5094, 0.6992], ["N", 0.5322, 0.8554, 0.8661], ["Ga", 0.9263, 0.8509, 0.8536], ["O", 0.4003, 0.6697, 0.9664], ["O", 0.0784, 0.061, 0.8186], ["O", 0.1428, 0.7783, 0.6099], ["N", 0.454, 0.4013, 0.806], ["O", 0.6376, 0.3069, 0.8141], ["N", 0.8608, 0.6816, 0.8709], ["Ga", 0.1931, 0.9951, 0.9476], ["Ga", 0.1219, 0.6679, 0.9363], ["Ga", 0.6871, 0.5873, 0.8873], ["O", 0.6041, 0.6548, 0.7714], ["O", 0.0129, 0.9856, 0.9618], ["O", 0.135, 0.4159, 0.8663], ["Ga", 0.0157, 0.39, 0.8389], ["O", 0.3254, 0.6842, 0.6114], ["O", 0.3161, 0.502, 0.7738], ["Si", 0.6901, 0.2293, 0.7155], ["O", 0.1906, 0.8804, 0.7931], ["Si", 0.1981, 0.7907, 0.7653], ["N", 0.9188, 0.8813, 0.7651], ["O", 0.8422, 0.3388, 0.7275], ["Ga", 0.3916, 0.339, 0.6537], ["O", 0.5862, 0.2012, 0.8677], ["O", 0.269, 0.0989, 0.6134], ["O", 0.5554, 0.5267, 0.6086], ["O", 0.7938, 0.6321, 0.9593], ["O", 0.9636, 0.6386, 0.6666], ["O", 0.4991, 0.0394, 0.6109], ["O", 0.5932, 0.445, 0.653], ["O", 0.7899, 0.6124, 0.7454], ["N", 0.6481, 0.3135, 0.9609], ["Si", 0.2348, 0.7419, 0.6301], ["Si", 0.1923, 0.0915, 0.8434], ["Si", 0.1626, 0.8833, 0.8886], ["N", 0.2127, 0.8325, 0.9587], ["Ga", 0.8615, 0.1827, 0.8934], ["O", 0.4935, 0.6425, 0.8192], ["Ga", 0.9193, 0.7504, 0.6482], ["O", 0.8174, 0.1646, 0.6088], ["O", 0.0818, 0.4146, 0.8038], ["O", 0.3886, 0.4683, 0.86], ["Ga", 0.6621, 0.1541, 0.949], ["Si", 0.0005, 0.3748, 0.7201], ["O", 0.8142, 0.6374, 0.6162], ["N", 0.2687, 0.649, 0.9208], ["Si", 0.4887, 0.5101, 0.8343], ["O", 0.3629, 0.1142, 0.7237], ["Ga", 0.4063, 0.8203, 0.9478], ["Ga", 0.8678, 0.9731, 0.9425], ["Si", 0.4565, 0.4981, 0.7789], ["Si", 0.4348, 0.0733, 0.7492], ["Si", 0.9895, 0.3494, 0.9476], ["Ga", 0.8126, 0.0356, 0.8347], ["O", 0.1963, 0.2105, 0.8635], ["O", 0.0625, 0.9283, 0.6482], ["O", 0.7696, 0.9574, 0.7066], ["O", 0.1462, 0.9721, 0.9124], ["Ga", 0.3862, 0.7695, 0.8934], ["N", 0.6241, 0.6817, 0.9082], ["Si", 0.6659, 0.4792, 0.6231], ["Ga", 0.7961, 0.4766, 0.944], ["Si", 0.1273, 0.0733, 0.6318], ["O", 0.9273, 0.8132, 0.7099]]}, "definitions": "The barrier for holes is the channel's valence edge less the insulator's, and that for electrons is the insulator's conduction edge less the channel's. By our own rule, the glass's valence edge passes over one filled level for every 20 anions, which in oxides usually puts it 0.2 to 0.7 eV under the highest, and with nitrogen can put it further. Its conduction edge passes over up to as many empty levels that are spread over fewer than ten atoms.", "run_times": ["r²SCAN and HSE06 on the channel's crystal (4 atoms): 11 s on 16 vCPUs (Intel Xeon).", "melt, quench and vibrations of the glass with PET-MAD, 6 runs (124 atoms): 1,960 to 2,865 s each on 4 vCPUs (AMD EPYC).", "r²SCAN relaxation of the glass in the DFT code, 6 runs (124 atoms): 191 to 854 s each on 16 vCPUs (AMD EPYC, Intel Xeon).", "levels of the glass in the DFT code, once with HSE06 and twice with dielectric-dependent PBE0, 6 runs (124 atoms): 602 to 802 s each on 16 vCPUs (Intel Xeon).", "melt and quench of the insulator on the channel with PET-MAD, 10 runs (312 atoms): 718 to 1,757 s each on 16 vCPUs (AMD EPYC, Intel Xeon).", "r²SCAN relaxation of the stack in the DFT code, 10 runs (402 atoms): 691 to 1,181 s each on 16 vCPUs (AMD EPYC, Intel Xeon)."]}